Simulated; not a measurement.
{"formula": "Cu2HgSiSe2S2", "space_group": "Fmm2", "property": "point defect", "of": {"defect": "Al on Si's site"}, "method": {"name": "HSE06 supercell at one k-point, with the atoms held where r²SCAN left them after a search in PBEsol, and corrected for its size", "program": "VASP 6.6.1, with our DFT code for the band gap and the permittivities, and pydefect 0.10.1 for the correction"}, "notes": ["Charges from +1 to −1 were calculated, in a supercell of 48 atoms whose images lie 10.3 Å apart. There, at one mean-value k-point, away from Γ, VASP relaxed eight defect structures with PBEsol, and then, with r²SCAN, the best at each charge that the defect held. A relaxation stops, often at its first step in the second functional, once it is predicted to gain under 4 meV more in the first or 8 meV in the second, and that gain is counted. One that runs out of steps may have up to 50 meV left. The size correction (after Kumagai and Oba) uses a static permittivity of 10.9 to 17.2 by axis, from our DFT code's perturbation theory with r²SCAN. That functional gives this crystal a direct gap of only 0.53 eV, so the permittivity is a rough one, from a coarse k-mesh that avoids the points of high symmetry.", "Only the nearest neighbours are listed, so longer bonds may be left out.", "A shallow level's depth isn't the hybrid's own, since the model takes its mass and permittivity from the study in r²SCAN.", "The remaining notes are on the crystal's structure and ground state.", "r²SCAN puts Cu's and Ag's filled d levels too high, so such a compound's gap is typically 0.6 to 1.1 eV too narrow, and can close."], "caution": "Some of these results are doubtful; see the notes after them.", "structure": {"cell": {"a": 7.92, "b": 7.962, "c": 10.574}, "sites": [["Cu", "8b", 0.25, 0.25, 0], ["Hg", "4a", 0, 0, 0.2376], ["Si", "4a", 0, 0, 0.7272], ["Se", "8c", 0, 0.2195, 0.8681], ["S", "8d", 0.2167, 0, 0.6043]], "relaxed_in": "r²SCAN", "starting_structure": "a calculated one from the Open Quantum Materials Database"}, "values": {"host_band_gap_eV": 1.32, "stable_charges": [0, -1], "transition_levels": [{"charges": "0/-1", "above_valence_band_eV": 0.04, "below_conduction_band_eV": 1.28, "kind": "shallow acceptor"}]}, "ground_state": {"method": "r²SCAN", "program": "our DFT code", "energy_above_hull_meV_per_atom": 23, "magnetic_order": "none"}, "notes_on_the_results": {"notes": ["VASP then ran HSE06 on two of the defect's structures and on the perfect cell, with the atoms held. Those are the states that were stable in r²SCAN or might become so, and the hybrid hasn't tested any other charge. The valence-band top is the perfect cell's highest level, moved by r²SCAN's step from its k-point to the true top, and the gap of 1.3 eV is HSE06's by our DFT code. These values leave out spin–orbit coupling, which hardly changes the ground state's gap.", "As the Fermi level rises through the gap, the defect's charge goes from 0 to −1. (0/−1) is shallow: no deeper state of its hole was found, and a hydrogen-like model with a calculated band mass of 0.54 free-electron masses binds it by roughly 0.038 eV. No positive state was found to be stable in the gap.", "Counting from the valence-band top, the study from r²SCAN's energies, in the same gap, has (0/−1) shallow, about 0.038 eV from the valence-band top by a hydrogen-like model.", "At a charge of −1, it has 2 S at 2.24 Å and 2 Se at 2.37 Å, where Si had 2 S at 2.15 Å and 2 Se at 2.30 Å.", "In HSE06 some of the charge is in a band at a charge of 0, so that state is left out.", "These further numbers aren't settled. A state at a charge of 0 isn't counted, since some of the charge is in a band. If it is counted, then by HSE06's own states, at 0 and −1, (0/−1) lies 0.14 eV above the valence-band top. The energy of so spread a hole depends on the cell. At its one k-point, the perfect crystal's highest filled level lies 0.20 eV below the valence-band top, and the hole gains up to 0.13 eV by exchange with itself."], "on_the_method": {"known_error": "Only two deep acceptors' levels were checked, which were 0.06 and 0.13 eV deeper than measured."}}, "run_times": {"this_property": ["Our DFT code, r²SCAN single point (8 atoms, 4×4×4 k-mesh): 5 s on 4 vCPUs (AMD EPYC).", "Our DFT code, HSE06 single point with band energies (8 atoms, 5×5×5 k-mesh, bands at 2 k-points): 83 s on 16 vCPUs (AMD EPYC).", "Our DFT code, r²SCAN single point with band energies (8 atoms, 5×5×5 k-mesh, bands at 4 k-points): 11 s on 4 vCPUs (AMD EPYC).", "Our DFT code, r²SCAN DFPT permittivity and Born charges with their ground state (8 atoms, 4×4×4 k-mesh): 7.1 min on 4 vCPUs (AMD EPYC).", "Our DFT code, r²SCAN DFPT Γ-point phonons with their ground state (8 atoms, 4×4×4 k-mesh): 27 s on 16 vCPUs (AMD EPYC).", "pydefect, finite-size charge corrections, 8 runs: 2 to 3 s each on 4 vCPUs (AMD EPYC), summing to 20 s.", "Its runs, timed or not, include those on the perfect crystal, and the semilocal search for the defect's structures."]}}